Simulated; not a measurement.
{"formula": "Rb2BePo2", "space_group": "Ibam", "property": "electric field gradients and quadrupole couplings", "method": {"name": "r²SCAN+rVV10", "program": "dft", "known_error": "In our tests on 74 crystals, 83 quadrupole couplings of various elements lay typically 10% from the measured ones, and within 25% four times in five, though small ones can be far off."}, "notes": ["The gradients are for atoms at rest. Vzz is the tensor's principal value of largest size. A coupling is the size of eQVzz/h, for the isotope's tabulated quadrupole moment Q (Stone, IAEA, INDC(NDS)-0833, 2021).", "Spin–orbit coupling is left out, which can move the gradients at and beside Po. In our tests it moved some heavy elements' by next to nothing, and Bi's in Bi₂Se₃ by over half.", "We haven't compared a gradient at Po with measurement, so the known error doesn't cover it.", "The remaining notes are on the crystal's structure and ground state.", "Nearly all the compounds of Po from which the hull is built are copies of like elements' compounds, so a missing competing phase is likelier than usual.", "Without spin–orbit coupling, the gap in r²SCAN+rVV10 of a compound of Pb, Bi or Po can be far wider than the real one, as it is in PbTe and Bi₂Te₃.", "With spin–orbit coupling a gap in r²SCAN+rVV10 is usually too narrow, so it needn't be nearer the real one than the gap without."], "caution": "Some of these results are doubtful; see the notes after them.", "structure": {"cell": {"a": 7.546, "b": 14.586, "c": 6.908}, "sites": [["Rb", "8j", 0.1759, 0.3578, 0], ["Be", "4a", 0, 0, 0.25], ["Po", "8j", 0.1745, 0.0993, 0]], "relaxed_in": "r²SCAN+rVV10", "starting_structure": "a guess, made by putting other elements into another crystal's structure, with its cell estimated from like compounds, by learned potentials and a fit to DFT's volumes"}, "values": {"sites": {"Rb": {"Vzz_1e21_V_per_m2": -2.15, "asymmetry": 0.91, "Vzz_axis": "towards a neighbouring Po", "isotope": "87Rb", "quadrupole_coupling_size_MHz": 6.94, "highest_NQR_line_MHz": 3.92}, "Be": {"Vzz_1e21_V_per_m2": 0.036, "asymmetry": 0.02, "isotope": "9Be", "quadrupole_coupling_size_MHz": 0.046, "highest_NQR_line_MHz": 0.023}, "Po": {"Vzz_1e21_V_per_m2": -39.0, "asymmetry": 0.2}}}, "ground_state": {"method": "r²SCAN+rVV10", "program": "dft", "energy_above_hull_meV_per_atom": 0, "magnetic_order": "none"}, "notes_on_the_results": {"notes": ["Where the asymmetry is near 1, Vzz's sign and axis say little."]}, "run_times": {"this_property": ["r²SCAN+rVV10 single point with electric field gradients (10 atoms, 120 k-points): 34 s on 4 vCPUs (Intel Xeon)."]}}